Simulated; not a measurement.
{"formula": "PbAl2S4", "space_group": "Cccm", "property": "refractive index and optical absorption", "method": {"name": "r²SCAN with spin–orbit coupling, by independent particles, with the shift that would give HSE06's gap without the coupling, and without excitons, local fields or phonons", "program": "dft", "known_error": "In our tests it missed 15 measured gaps of compounds of Tl, Pb or Bi by 0.4 eV on average, mostly too low, and eight refractive indices were 4% too high."}, "notes": ["Each transition is smeared by 0.1 eV, which limits how well an onset is placed.", "The remaining notes are on the crystal's structure and ground state.", "A real form can lie above another if it is made at high pressure or temperature. DFT can also misrank two forms, as r²SCAN puts rutile above anatase, and hcp Co above bcc.", "The gap in r²SCAN is typically 20 to 30% too narrow, by our tests.", "With spin–orbit coupling a gap in r²SCAN is usually too narrow, so it needn't be nearer the real one than the gap without."], "values": {"refractive_index_at_long_wavelengths": 2.46, "electronic_permittivity": 6.05, "refractive_index_at_589_nm": 2.65, "refractive_index_at_589_nm_by_polarisation": {"along a": 2.54, "along b": 2.72, "along c": 2.68}, "birefringence_at_long_wavelengths": 0.115, "birefringence_at_589_nm": 0.18, "abbe_number": 9.2, "onset_of_direct_absorption_at_1_per_μm_eV": 3.07, "onset_above_band_gap_eV": 0.17, "onset_of_direct_absorption_at_10_per_μm_eV": 3.31, "direct_absorption_at_589_nm_per_μm": 0, "efficiency_of_an_ideal_solar_cell_0.5_μm_thick_by_direct_absorption_percent": 4.1}, "structure": {"cell": {"a": 5.94, "b": 10.487, "c": 10.517}, "sites": [["Pb", "4a", 0, 0, 0.25], ["Al", "8l", 0.0011, 0.2611, 0], ["S", "8k", 0.25, 0.25, 0.1626], ["S", "8l", 0.2329, 0.912, 0]], "relaxed_in": "r²SCAN", "starting_structure": "a calculated one from the Materials Project"}, "ground_state": {"method": "r²SCAN", "program": "dft", "energy_above_hull_meV_per_atom": 12, "magnetic_order": "none"}, "notes_on_the_results": {"notes": ["Every transition is moved up by 0.45 eV, which without the coupling would make the least direct gap 3.49 eV, as in HSE06. The coupling narrows r²SCAN's least direct gap by 0.58 eV, to 2.45 eV, which the shift makes 2.91 eV. It narrows r²SCAN's band gap by 0.59 eV, and the same change turns the 3.48 eV in HSE06 into 2.90 eV.", "Some polarisation reaches 1 per μm at 3.01 eV, and at 3.16 eV all of them do, a spread of 0.15 eV. By axis, it is first reached at 3.16 eV along a, 3.08 eV along b and 3.01 eV along c.", "Up to 10 eV, the mean ε₂, smoothed, has peaks of 8.4 at 3.8 eV, 7.5 at 5.2 eV and 8.0 at 7.3 eV.", "Sunlight (AM1.5G) offers 2.5 mA/cm² above the band gap of 2.90 eV, of which a film 500 nm thick on a mirror, with no reflection at its front, absorbs 1.7. With only the radiative loss of a perfect absorber with that gap, a film's efficiency would be 4.1%.", "Without the coupling, by the same functional and shift, absorption would reach 1 per μm at 3.73 eV, which is 0.25 eV above its band gap of 3.48 eV; the spread between polarisations would be 0.13 eV; the index at 589 nm would be 2.56; the Abbe number would be 13.5; a film's efficiency would be 0.6%.", "The remaining notes are on the crystal's structure and ground state.", "The crystal lies 12 meV per atom above another structure of this formula, one built by analogy with a form of SrAl₂S₄, in space group Fddd."]}, "run_times": {"this_property": ["r²SCAN single point, 2 runs (14 atoms): 10 s (32 k-points) and 14 s (120 k-points) on 4 vCPUs (AMD EPYC).", "HSE06 single point with band energies (14 atoms, 24 k-points, bands at 6 k-points): 13 s on 16 vCPUs (AMD EPYC).", "r²SCAN+SOC single point with band energies (14 atoms, 32 k-points, with a search for the band edges over many further k-points): 11 s on 16 vCPUs (AMD EPYC).", "r²SCAN+SOC single point with independent-particle optics (14 atoms, 81 k-points, 2,187-point k-mesh for the optics, 122 empty bands): 29 min on 16 vCPUs (AMD EPYC).", "r²SCAN single point with independent-particle optics (14 atoms, 81 k-points, 2,187-point k-mesh for the optics, 61 empty bands): 1.8 min on 16 vCPUs (AMD EPYC).", "r²SCAN single point with independent-particle optics (14 atoms, 48 k-points, 61 empty bands): 2.8 min on 4 vCPUs (AMD EPYC).", "Together these used 8.4 vCPU-hours."]}}